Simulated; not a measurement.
{"formula": "ZrGeTe4", "space_group": "Cmc2_1", "property": "Seebeck coefficient against doping and temperature", "of": {"carriers": "electrons"}, "method": {"name": "Boltzmann equation at a constant relaxation time, on r²SCAN's bands with spin–orbit coupling and without rVV10", "program": "The DFT code and BoltzTraP2 26.3.1", "known_error": "In our tests on 18 doped crystals with gaps under 1 eV in r²SCAN, it missed 76 measured coefficients by 24 μV/K in the median, and nine in ten by under 100. Our checks add no k-points between the lines that a note describes, so a value can occasionally be off by several times what they show, above all where many bands cross near an edge, as in a supercell."}, "notes": ["Each mass is that of one parabolic band with as many electrons and the same conductivity or Seebeck coefficient. Those are of the electrons alone, and count the undoped crystal's own among them.", "The values without an axis are for grains of all orientations side by side.", "While one sign of carrier conducts, the coefficient depends on how the relaxation time changes with energy, and not on its length. The second set of values has scattering in proportion to the density of states, which in doped crystals missed measurements by more, nearly always falling short, and sometimes had the wrong sign.", "The highest power factor is sought among the dopings of 10¹⁷ to 10²¹ per cm³ that give the coefficient the carriers' own sign, and leave the Fermi level within 0.5 eV of the gap.", "Doping only moves the Fermi level in the static crystal's bands, which is crude at 10²¹ per cm³. Phonon drag and polarons are left out, and whether the crystal can be so doped or so heated isn't calculated."], "caution": "Some of these results are doubtful; see the notes after them.", "structure": {"cell": {"a": 4.007, "b": 16.194, "c": 11.078}, "sites": [["Zr", "4a", 0, 0.1529, 0], ["Ge", "4a", 0, 0.2716, 0.1911], ["Te", "4a", 0, 0.1208, 0.7264], ["Te", "4a", 0, 0.2217, 0.4233], ["Te", "4a", 0, 0.3994, 0.6859], ["Te", "4a", 0, 0.4815, 0.4698]], "relaxed_in": "r²SCAN+rVV10", "starting_structure": "a measured one from the Crystallography Open Database"}, "values": {"net_doping_per_cm3": [1e+18, 1e+19, 1e+20, 1e+21], "seebeck_coefficient_microvolt_per_K": {"300 K": [-456, -264, -117, -30], "600 K": [-243, -367, -197, -64], "900 K": [-48, -198, -246, -95]}, "seebeck_coefficient_with_scattering_by_density_of_states_microvolt_per_K": {"300 K": [-387, -194, -40, -4], "600 K": [-46, -270, -112, -8], "900 K": [57, -60, -156, -24]}, "seebeck_coefficient_by_axis_microvolt_per_K": {"a": {"300 K": [-463, -272, -129, -36], "600 K": [-302, -385, -213, -72], "900 K": [-63, -220, -261, -102]}, "b": {"300 K": [-450, -258, -105, -18], "600 K": [-276, -351, -177, -41], "900 K": [-88, -214, -222, -68]}, "c": {"300 K": [-451, -259, -107, -24], "600 K": [-140, -349, -184, -58], "900 K": [1, -149, -235, -98]}}, "conductivity_over_relaxation_time_1e18_per_ohm_m_s": {"300 K": [0.062, 0.61, 5.2, 29], "600 K": [0.11, 0.48, 4.3, 26], "900 K": [0.6, 0.7, 3.4, 22]}, "conductivity_over_relaxation_time_by_axis_1e18_per_ohm_m_s": {"a": {"300 K": [0.081, 0.8, 7.2, 51], "600 K": [0.14, 0.69, 6.4, 46], "900 K": [0.89, 1.1, 5.4, 40]}, "b": {"300 K": [0.049, 0.47, 3.8, 15], "600 K": [0.071, 0.34, 2.9, 13], "900 K": [0.35, 0.43, 2.1, 11]}, "c": {"300 K": [0.057, 0.56, 4.5, 20], "600 K": [0.1, 0.41, 3.5, 18], "900 K": [0.57, 0.62, 2.7, 16]}}, "undoped_seebeck_coefficient_microvolt_per_K": {"300 K": -41, "600 K": -47, "900 K": -27}, "undoped_seebeck_coefficient_with_scattering_by_density_of_states_microvolt_per_K": {"300 K": 250, "600 K": 118, "900 K": 69}, "undoped_seebeck_coefficient_by_axis_microvolt_per_K": {"a": {"300 K": -192, "600 K": -115, "900 K": -41}, "b": {"300 K": -188, "600 K": -101, "900 K": -69}, "c": {"300 K": 174, "600 K": 62, "900 K": 19}}, "undoped_conductivity_over_relaxation_time_1e18_per_ohm_m_s": {"300 K": 0.0008, "600 K": 0.093, "900 K": 0.6}, "undoped_conductivity_over_relaxation_time_by_axis_1e18_per_ohm_m_s": {"a": {"300 K": 0.00089, "600 K": 0.12, "900 K": 0.88}, "b": {"300 K": 0.00053, "600 K": 0.06, "900 K": 0.35}, "c": {"300 K": 0.00098, "600 K": 0.1, "900 K": 0.57}}, "undoped_carriers_of_each_sign_per_cm3": {"300 K": 6400000000000000.0, "600 K": 1e+18, "900 K": 8.5e+18}, "fermi_level_above_the_conduction_band_bottom_eV": {"300 K": [-0.07, -0.01, 0.09, 0.28], "600 K": [-0.19, -0.09, 0.04, 0.26], "900 K": [-0.21, -0.18, -0.02, 0.23]}, "conductivity_mass_in_electron_masses": {"300 K": [0.45, 0.46, 0.55, 0.99], "600 K": [0.59, 0.6, 0.66, 1.1], "900 K": [0.78, 0.78, 0.83, 1.3]}, "seebeck_mass_in_electron_masses": {"300 K": [0.75, 0.76, 0.94, 1.0], "600 K": [0.93, 0.94, 1.0, 1.1], "900 K": [1.0, 1.0, 1.1, 1.1]}, "highest_power_factor_over_relaxation_time_1e10_W_per_m_K2_s": {"300 K": 7.1, "600 K": 18, "900 K": 26}, "doping_at_that_power_factor_per_cm3": {"300 K": 1e+20, "600 K": 2e+20, "900 K": 3e+20}, "seebeck_coefficient_at_that_power_factor_microvolt_per_K": {"300 K": -105, "600 K": -149, "900 K": -164}, "gap_of_these_bands_eV": 0.38}, "ground_state": {"method": "r²SCAN+rVV10", "program": "dft", "energy_above_hull_meV_per_atom": 0, "magnetic_order": "none"}, "notes_on_the_results": {"notes": ["The undoped crystal's own electrons and holes change the coefficient by 10 μV/K or more up to 10¹⁹ per cm³ at 600 K and up to 10¹⁹ at 900 K, and the second set's often at heavier doping and lower temperature too. Those values hang on the gap, and on giving electrons and holes the same relaxation time. r²SCAN usually makes a gap too narrow. HSE06 gives these bands a gap of 0.62 eV.", "The bands have a gap of 0.38 eV, against a gap of 0.48 eV without spin–orbit coupling.", "Within 0.3 eV of their bottom, the conduction bands have minima at the zone-boundary point k = (0, 0, 0.5) (one valley, shared by 2 bands), at the zone-boundary point k = (0, 1, 0) (one valley, 0.09 eV higher) and at the zone-boundary point k = (0, 1, 0) (one valley, 0.20 eV higher). Here k is in the reciprocal axes of the conventional cell. Valleys with a barrier of under 15 meV between them count as one. Where two bands cross, the interpolation can make the crossing look like a valley.", "The sums count the calculated bands' states within 1.2 eV of the band edges, with BoltzTraP2's limit on the Fermi function's argument (fd._FD_XMAX) set to 60. For the second set, our script finds the mean squared velocity at each energy in bins of 0.005 meV, on up to eight randomly shifted k-meshes.", "BoltzTraP2 interpolated the bands from 305 k-points that symmetry leaves distinct, and misses further points near the edges by about 2 meV. The crystal's lattice planes lie up to 11.1 Å apart, so each k-point near a band edge was put on a line of 12 across the zone, at right angles to those planes. As a check, the sums were repeated with lines of half as many, and with a Fourier series that is smoother from one line to the next, each time with other random shifts. That changes the given tables of Seebeck coefficients and conductivities by 3% or less, with a coefficient's size taken as at least 86 μV/K and at most 500.", "The undoped values hang on the gap, and the coefficient above all on the assumption that electrons and holes have the same relaxation time. At 300, 600 and 900 K the two sets disagree even in its sign, so the bands alone don't settle it. At 300 K they hold only for a perfect crystal, since a real one's defects can outnumber so few carriers.", "The remaining notes are on the crystal's structure and ground state.", "In r²SCAN+rVV10, a gap as narrow as this crystal's is often half the real one, or less."]}, "run_times": {"this_property": ["r²SCAN single point, 2 runs (12 atoms): 9 s (24 k-points) and 18 s (120 k-points) on 4 vCPUs (AMD EPYC).", "r²SCAN single point with band energies (12 atoms, 81 k-points, bands at 100 k-points): 24 s on 16 vCPUs (AMD EPYC).", "r²SCAN single point with band energies (12 atoms, 81 k-points, bands at 18 k-points): 30 s on 4 vCPUs (AMD EPYC).", "r²SCAN+SOC single point with band energies, 3 runs (12 atoms, 81 k-points): from 44 s (bands at 28 k-points) to 76 s (bands at 68 k-points) on 16 vCPUs (AMD EPYC), summing to 2.9 min.", "r²SCAN+SOC single point with band energies (12 atoms, 81 k-points, bands at 183 k-points): 6.4 min on 16 vCPUs (Intel Xeon).", "BoltzTraP2, band interpolation and Boltzmann transport, 3 runs (12 atoms, 24 bands): from 18 s to 19 s (both of those: 305 irreducible k-points) on 4 vCPUs (AMD EPYC), summing to 55 s.", "BoltzTraP2, band interpolation and search for valleys (12 atoms, 24 bands, 128 irreducible k-points): 2 s on 4 vCPUs (Intel Xeon).", "Together these used 2.7 vCPU-hours."]}}